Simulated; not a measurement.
{"formula": "Cs7NbIn3As5", "space_group": "P-1", "property": "Bader charges", "method": {"name": "r²SCAN+rVV10, with Bader's analysis of the density", "program": "our DFT code", "known_error": "In our tests on over 100 crystals, our DFT code's and VASP's mean charges of an element differed by 0.01 e in the median, and by about 0.3 e at most, in perchlorates, where our DFT code's match a calculation with all the electrons."}, "notes": ["Sites are numbered by element in the order of the structure's list, and are given only where an element's atoms differ by 0.05 e or more.", "A Bader charge is not an oxidation state: in a salt it's usually smaller, and in an alloy it also counts how the atoms share the space.", "Our own script averages the atoms' charges, and gives any maximum of the density on a bond between two like atoms of a non-metal or metalloid to those atoms.", "The remaining notes are on the crystal's structure and ground state.", "The gap in r²SCAN+rVV10 is typically 20 to 30% too narrow, by our tests."], "values": {"mean_charges_e": {"Cs": 0.71, "Nb": 1.25, "In": 0.05, "As": -1.27}, "charges_of_unlike_sites_e": {"Cs1": 0.73, "Cs2": 0.7, "Cs3": 0.69, "Cs4": 0.72, "Cs5": 0.66, "Cs6": 0.72, "Cs7": 0.73, "As1": -1.32, "As2": -1.21, "As3": -1.23, "As4": -1.23, "As5": -1.36}, "mean_basin_volumes_Å3": {"Cs": 40.9, "Nb": 16.6, "In": 37.2, "As": 40.8}}, "structure": {"cell": {"a": 8.802, "b": 9.618, "c": 14.737, "alpha": 85.31, "beta": 86.36, "gamma": 86.73}, "sites": [["Cs", "2i", 0.1755, 0.1376, 0.3581], ["Cs", "2i", 0.1923, 0.6838, 0.8743], ["Cs", "2i", 0.2425, 0.5114, 0.4669], ["Cs", "2i", 0.2537, 0.9934, 0.0262], ["Cs", "2i", 0.2679, 0.7529, 0.2531], ["Cs", "2i", 0.3047, 0.8376, 0.5983], ["Cs", "2i", 0.3047, 0.4228, 0.1128], ["Nb", "2i", 0.3553, 0.1061, 0.7716], ["In", "2i", 0.0693, 0.31, 0.8683], ["In", "2i", 0.0913, 0.2225, 0.6232], ["In", "2i", 0.3698, 0.4524, 0.7044], ["As", "2i", 0.0451, 0.4898, 0.7023], ["As", "2i", 0.0825, 0.0474, 0.7876], ["As", "2i", 0.3861, 0.2984, 0.876], ["As", "2i", 0.4102, 0.2058, 0.6092], ["As", "2i", 0.4859, 0.0993, 0.1919]], "relaxed_in": "r²SCAN+rVV10", "starting_structure": "a measured one from the Crystallography Open Database"}, "ground_state": {"method": "r²SCAN+rVV10", "program": "our DFT code", "energy_above_hull_meV_per_atom": 0, "magnetic_order": "none"}, "run_times": {"this_property": ["Our DFT code, r²SCAN+rVV10 single point with Bader charges (32 atoms, 36 k-points): 74 s on 16 vCPUs (AMD EPYC)."]}}